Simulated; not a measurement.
{"formula": "Rb2UTaO6", "space_group": "Fm-3m", "property": "relaxed structure and formation energy", "method": {"name": "r²SCAN+U (U = 1 eV on uranium)", "program": "dft", "known_error": "On oxides and halides of Ce and uranium in our tests, it missed measured formation enthalpies by 0.04 eV per atom on average."}, "notes": ["A learned potential took the relaxation's first steps, and DFT finished it. No distortion of lower symmetry was looked for, except any that an order of spins or orbitals brings, so the crystal may be unstable against one.", "The values with spin–orbit coupling rest on a further run, with no atom moved and the spins started along c. All the others leave it out.", "The hull is built from a list of measured and predicted phases of these elements, in the same method. Most of those were relaxed by a learned potential and then loosely by DFT, which in a few left the potential's cell as it was.", "The energies of the metals with a U, and of O₂, F₂ and Cl₂, each have a shift that is fitted to measured formation enthalpies.", "The formation energy is relative to bcc Rb, uranium's fitted energy, bcc Ta and O₂'s fitted energy.", "Our list of phases has no other structure of this formula, so none was compared.", "The moments on uranium are the spins alone, without the orbital moment, which opposes the spin and is usually as large or larger. The real moments on uranium, and their order, may be quite different, or they may vanish.", "Uranium has no stable isotope, so this crystal is radioactive.", "Its gap is called direct or indirect in the zone of the magnetic cell, which is twice as large as the crystal's primitive cell and folds its bands.", "The formation energy isn't corrected for spin–orbit coupling.", "In our tests on UO₂, CeO₂ and CeF₃, the gap in r²SCAN+U was about 1 to 3 eV too narrow (against the measured gaps in Chen and Kaltsoyannis, J. Phys. Chem. C 126, 11426, 2022; Lukens et al., Chemical Science, 2023; and Itoh et al., Journal of Luminescence, 2009).", "With spin–orbit coupling a gap in r²SCAN+U is usually too narrow, so it needn't be nearer the real one than the gap without.", "r²SCAN+U can choose the wrong magnetic order, or give one to a crystal that really has none."], "caution": "Some of these results are doubtful; see the notes after them.", "values": {"formation_energy_eV_per_atom": -3.038, "energy_above_hull_meV_per_atom": 12, "band_gap_eV": 2.56, "gap_is_direct": true, "least_direct_gap_eV": 2.56, "density_g_per_cm3": 7.77, "volume_Å3_per_atom": 14.66, "magnetic_order": "antiferromagnetic", "kind_of_order_is_decided_in_this_method": true, "net_moment_μB_per_formula_unit": 0.0, "band_gap_with_spin_orbit_eV": 2.22, "dimensions_of_bonding": 3, "is_polar": false, "nearest_neighbours_Å": {"Ta–O": 2.01, "U–O": 2.18, "Rb–O": 2.96}, "neighbours": {"Rb": "12 O at 2.96 Å [RbO₁₂ cuboctahedron]", "U": "6 O at 2.18 Å [UO₆ octahedron]", "Ta": "6 O at 2.01 Å [TaO₆ octahedron]", "O": "1 Ta at 2.01 Å, 1 U at 2.18 Å and 4 Rb at 2.96 Å"}, "shortest_distances_of_other_pairs_Å": {"Rb–U": 3.62, "Rb–Ta": 3.62}, "lowest_mixture_of_other_formulas": [{"formula": "RbTaO3", "space_group": "C2/m", "share_of_atoms": 0.5, "formation_energy_eV_per_atom": -2.943, "structure_is_from": "the Materials Project"}, {"formula": "RbUO3", "space_group": "Pm-3m", "share_of_atoms": 0.5, "formation_energy_eV_per_atom": -3.158, "structure_is_from": "the Materials Project"}], "energy_above_that_mixture_meV_per_atom": 12}, "structure": {"cell": {"a": 8.371}, "sites": [["Rb", "8c", 0.25, 0.25, 0.25], ["U", "4a", 0, 0, 0], ["Ta", "4b", 0.5, 0.5, 0.5], ["O", "24e", 0.2601, 0, 0]], "relaxed_in": "r²SCAN+U (U = 1 eV on uranium)", "before_relaxation": {"source": "a calculated one from the Alexandria database", "space_group": "Fm-3m", "cell": {"a": 8.436}, "sites": [["Rb", "8c", 0.25, 0.25, 0.25], ["U", "4a", 0, 0, 0], ["Ta", "4b", 0.5, 0.5, 0.5], ["O", "24e", 0.2595, 0, 0]]}}, "notes_on_the_results": {"notes": ["Through its 6 O, U shares corners with 6 Ta. Through its 6 O, Ta shares corners with 6 U. That count leaves out Rb.", "Occupations of the f shells' natural orbitals, out of 1 for each spin, with U = 1 eV on uranium: U, majority 1.00, 0.21 × 3, 0.09 × 3 and minority 0.16 × 3, 0.08 × 3, 0.00. These 5f orbitals are found without spin–orbit coupling, which would mix them, so the real states are combinations of them.", "The electrons with a U may settle in several states, and this is the lowest that a search found in this cell."]}, "run_times": {"relaxation_and_ground_state": ["The learned potential PET-OMat, first guess at the structure, which DFT may not use (10 atoms): 7 s on 4 vCPUs (Intel Xeon).", "r²SCAN+U single point, 10 runs: from 5 s (10 atoms, 4×4×4 k-mesh, light settings) to 29 s (10 atoms, 8×8×8 k-mesh, spin-polarised) on 4 vCPUs (Intel Xeon), summing to 2.2 min.", "r²SCAN+U single point (20 atoms, 256 k-points, spin-polarised): 21 s on 16 vCPUs (Intel Xeon).", "r²SCAN+U search for the lowest filling of the orbitals, 2 runs (16 k-points, spin-polarised, light settings): 12 s (20 atoms) and 33 s (10 atoms) on 4 vCPUs (Intel Xeon).", "r²SCAN+U relaxation (10 atoms, 4×4×4 k-mesh, spin-polarised, 5 steps): 29 s on 4 vCPUs (Intel Xeon).", "r²SCAN+U single point with band energies, 2 runs (20 atoms, 256 k-points, spin-polarised): 48 s (bands at 40 k-points) and 62 s (bands at 28 k-points) on 16 vCPUs (Intel Xeon).", "r²SCAN+U single point with band energies (20 atoms, 25 k-points, bands at 10 k-points, spin-polarised): 38 s on 4 vCPUs (Intel Xeon).", "r²SCAN+U+SOC single point with band energies, 2 runs (20 atoms, 25 k-points): 43 s (bands at 10 k-points) and 11 min (with a search for the band edges over many further k-points) on 16 vCPUs.", "Together these used 3.9 vCPU-hours."]}}